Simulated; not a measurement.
{"formula": "Y2Ru2Ge2C", "space_group": "C2/m", "property": "optical response and colour of a metal", "method": {"name": "r²SCAN", "program": "dft", "known_error": "In our tests on 21 metals, its reflectance near 633 nm missed the measured one by 4 percentage points in the median, but by 19 to 28 in copper, TiN and AuAl₂, and in an earlier test by 38 in VN."}, "notes": ["The spectrum is that of independent particles, without local fields or spin–orbit coupling. The free electrons' damping isn't calculated, but taken as 0.1 eV. The transitions between bands are smeared by 0.1 eV, and their lifetimes, which would smooth peaks and dips, are left out.", "A reflectance is a flat surface's at normal incidence, and the colour is that of its mirror reflection in daylight. They and ε are means over polarisations. The film is free-standing and has that mean ε, and the sunlight is AM1.5G. The sphere is far smaller than the wavelength, and a value for a range is a mean over photon energy.", "The lowest plasmon is taken as the first energy at which ε₁ rises through zero with an ε₂ under 2, or under 5 if that zero is sharp. The strongest peak of energy loss can lie far higher. Over 8 eV ε₁ often grazes zero, so the plasmon can be many eV wide, and another zero could have counted. Its energy hasn't been tested against measurement."], "values": {"unscreened_plasma_energy_of_free_electrons_eV": 3.14, "least_unscreened_plasma_energy_over_polarisations_eV": 2.58, "polarisation_of_plasmon_and_onset": "in the direction in which the crystal conducts best", "lowest_plasmon_eV": 17.0, "interband_onset_eV": null, "reflectance_percent": {"450 nm": 43, "550 nm": 45, "633 nm": 45, "650 nm": 45}, "permittivity_at_633_nm": {"ε1": 6.2, "ε2": 16}, "interband_ε2": {"0.5 eV": 32, "0.75 eV": 34, "1 eV": 28, "1.25 eV": 23, "1.5 eV": 17, "2 eV": 15, "3 eV": 14, "5 eV": 8.6}, "colour_CIELAB": {"L*": 73, "a*": 0, "b*": 2, "C*": 2}, "sunlight_absorbed_by_an_opaque_piece_percent": 51, "daylight_through_a_10_nm_film_percent": 29, "width_of_hyperbolic_range_eV": 0.0, "absorption_of_a_small_sphere_in_water_um2_per_um3": {"400 to 700 nm": 14, "700 to 1350 nm": 6.3}, "mean_interband_ε2_from_800_to_2500_nm": 27}, "structure": {"cell": {"a": 10.987, "b": 4.085, "c": 6.907, "beta": 127.93}, "sites": [["Y", "4i", 0.4389, 0, 0.7067], ["Ru", "4i", 0.1994, 0, 0.0944], ["Ge", "4i", 0.1568, 0, 0.6956], ["C", "2a", 0, 0, 0]], "relaxed_in": "r²SCAN", "starting_structure": "a calculated one from the Alexandria database"}, "ground_state": {"method": "r²SCAN", "program": "dft", "energy_above_hull_meV_per_atom": 0, "magnetic_order": "none"}, "notes_on_the_results": {"notes": ["The free electrons' plasma energy is 3.14 eV (3.7 along b, 3.0 perpendicular to the bc plane and 2.6 along c). The plasmon is given for light polarised in the direction in which the crystal conducts best. That polarisation's ε₁ first rises through zero at 1.06 eV, but with an ε₂ of 25 that is too damped to count as a plasmon. The lowest zero that is sharp, or has little loss, is the plasmon at 17.00 eV.", "Up to 8 eV, the mean ε₂ of the transitions between bands has a local peak of 34 at 0.7 eV. For light polarised in the direction in which the crystal conducts best, the ε₂ of the transitions between bands is already over 1 at 0.3 eV, the lowest energy that is looked at, so no onset is given. A clear window, in which it stays under 1 just above the plasmon, is looked for only where the plasmon lies under 5 eV.", "At 633 nm, depending on the polarisation, the reflectance runs from 40 to 48%, a contrast of 8 points.", "The absorption of a small sphere of it in water has no strong, clear peak between 0.5 and 5 eV, but rises to 50 μm² per μm³ by 5 eV. The sphere's plasmon needs ε₁ near −3.5 and a small ε₂.", "From 3.09 eV to 5.19 eV, ε₁ is negative for one polarisation and positive for another, and that is the widest of several such stretches. But to count as hyperbolic it has to be larger in size than ε₂ in both, and no such range is 0.05 eV wide. Within that stretch it comes nearest at 3.96 eV, where ε is −4.6 + 12i at 20° from a and 3.6 + 9.5i along b."]}, "run_times": {"this_property": ["r²SCAN single point with independent-particle optics (7 atoms, 480 k-points, 240-point k-mesh for the optics, 101 bands, k·p interpolation between the k-points): 76 s on 4 vCPUs (AMD EPYC)."]}}